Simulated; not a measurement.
{"formula": "Tl4La3PuS8", "space_group": "R-3m", "property": "electric field gradients and quadrupole couplings", "method": {"name": "r²SCAN+rVV10", "program": "dft", "known_error": "In our tests on 74 crystals, none a known magnet or with a U, 83 quadrupole couplings lay typically 10% from the measured ones, but small ones can be far off, and in four salts with nearly degenerate d orbitals Fe's Mössbauer splittings were mostly 1.6 to 3 times too large."}, "notes": ["The gradients are for atoms at rest. Vzz is the tensor's principal value of largest size. A coupling is the size of eQVzz/h, for the isotope's tabulated quadrupole moment Q (Stone, IAEA, INDC(NDS)-0833, 2021). A site's number counts its element's sites in the structure's order.", "Spin–orbit coupling is left out, which can move the gradients at and beside Tl and Pu. In our tests it moved some heavy elements' by next to nothing, and Bi's in Bi₂Se₃ by over half.", "We haven't compared a gradient at Tl1 and Tl2 with measurement, so the known error doesn't cover it.", "The remaining notes are on the crystal's structure and ground state.", "A partly filled 5f shell has several states in r²SCAN, and a calculation can end in one that is up to 0.1 eV per atom above the lowest, with another gap and another ranking of the magnetic orders.", "r²SCAN puts the filled 5f levels of plutonium too high and the empty ones too low, so the real gap may be much wider than r²SCAN's.", "With spin–orbit coupling a gap in r²SCAN+rVV10 is usually too narrow, so it needn't be nearer the real one than the gap without.", "r²SCAN+rVV10 can choose the wrong magnetic order, or give one to a crystal that really has none."], "caution": "The crystal's structure or ground state is in some doubt; see the notes after the results.", "values": {"sites": {"Tl1": {"Vzz_1e21_V_per_m2": -5.4, "asymmetry": 0.09}, "Tl2": {"Vzz_1e21_V_per_m2": -5.51, "asymmetry": 0.0}, "La": {"Vzz_1e21_V_per_m2": 6.05, "asymmetry": 0.2, "isotope": "139La", "quadrupole_coupling_size_MHz": 30.1, "highest_NQR_line_MHz": 6.43}, "Pu": {"Vzz_1e21_V_per_m2": null}, "S1": {"Vzz_1e21_V_per_m2": 1.39, "asymmetry": 0.01, "isotope": "33S", "quadrupole_coupling_size_MHz": 2.33, "highest_NQR_line_MHz": 1.16}, "S2": {"Vzz_1e21_V_per_m2": 1.55, "asymmetry": 0.46, "isotope": "33S", "quadrupole_coupling_size_MHz": 2.6, "highest_NQR_line_MHz": 1.34}}}, "structure": {"cell": {"a": 8.438, "c": 22.083}, "sites": [["Tl", "3a", 0, 0, 0], ["Tl", "9e", 0.5, 0, 0], ["La", "9d", 0.5, 0, 0.5], ["Pu", "3b", 0, 0, 0.5], ["S", "6c", 0, 0, 0.2365], ["S", "18h", 0.163, 0.837, 0.5686]], "relaxed_in": "r²SCAN+rVV10", "starting_structure": "a calculated one from the Alexandria database"}, "ground_state": {"method": "r²SCAN+rVV10", "program": "dft", "energy_above_hull_meV_per_atom": 10, "magnetic_order": "antiferromagnetic"}, "notes_on_the_results": {"notes": ["In 10²¹ V/m², Vzz comes out as +13.2 (asymmetry 0.55) at Pu. That isn't given as a value, since the f shell may be partly filled, and this calculation can't be relied on for which of its orbitals are filled.", "The gradients are those of the magnetic state, whose order, uneven filling of the orbitals or slight distortion can give a site a gradient or an asymmetry that the structure's symmetry forbids. Where it makes a site's atoms differ, the largest is given. Vzz runs from +1.38 to +1.55 at S2. An NQR line leaves out the hyperfine field of that order, which would split it.", "The remaining notes are on the crystal's structure and ground state.", "The ground state's moments on plutonium are the spins alone, without the orbital moments that spin–orbit coupling brings. The real moments on plutonium, and their order, may be quite different, or they may vanish.", "The ground state's band edges weren't searched for again with spin–orbit coupling, so its gap with that may be too wide."]}, "run_times": {"this_property": ["r²SCAN+rVV10 single point with electric field gradients (32 atoms, 64 k-points, spin-polarised): 3.5 min on 16 vCPUs (Intel Xeon)."]}}